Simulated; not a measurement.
{"formula": "CsFeBr4", "space_group": "Pnma", "property": "Bader charges", "method": {"name": "r²SCAN+U+rVV10 (U = 2.5 eV on Fe), with Bader's analysis of the density", "program": "our DFT code", "known_error": "In our tests on over 100 crystals, our DFT code's and VASP's mean charges of an element differed by 0.01 e in the median, and by about 0.3 e at most, in perchlorates, where our DFT code's match a calculation with all the electrons."}, "notes": ["A Bader charge is not an oxidation state: in a salt it's usually smaller, and in an alloy it also counts how the atoms share the space.", "Our own script averages the atoms' charges, and gives any maximum of the density on a bond between two like atoms of a non-metal or metalloid to those atoms.", "The remaining notes are on the crystal's structure and ground state.", "A real form can lie above another if it is made at high pressure or temperature. DFT can also misrank two forms, as r²SCAN puts rutile above anatase, and hcp Co above bcc.", "In our tests on five chlorides and bromides, the gap in r²SCAN with a U was up to 1.5 eV too narrow.", "r²SCAN+U+rVV10 can choose the wrong magnetic order, or give one to a crystal that really has none."], "structure": {"cell": {"a": 12.092, "b": 7.429, "c": 9.785}, "sites": [["Cs", "4c", 0.1803, 0.25, 0.1784], ["Fe", "4c", 0.0726, 0.25, 0.6918], ["Br", "4c", 0.2345, 0.25, 0.5592], ["Br", "4c", 0.4089, 0.25, 0.9361], ["Br", "8d", 0.0815, -0.002, 0.8369]], "relaxed_in": "r²SCAN+U+rVV10 (U = 2.5 eV on Fe)", "starting_structure": "a measured one from the Crystallography Open Database"}, "values": {"mean_charges_e": {"Cs": 0.88, "Fe": 1.42, "Br": -0.57}, "mean_basin_volumes_Å3": {"Cs": 40.3, "Fe": 12.3, "Br": 41.6}}, "ground_state": {"method": "r²SCAN+U+rVV10", "program": "our DFT code", "energy_above_hull_meV_per_atom": 11, "magnetic_order": "antiferromagnetic"}, "notes_on_the_results": {"notes": ["The remaining notes are on the crystal's structure and ground state.", "Another structure of this formula, one built by analogy with a form of CsFeI₄, in space group P2_1/c, lies 10 meV per atom below the crystal."]}, "run_times": {"this_property": ["Our DFT code, r²SCAN+U+rVV10 single point with Bader charges (24 atoms, 54 k-points, spin-polarised): 1.8 min on 16 vCPUs (AMD EPYC)."]}}